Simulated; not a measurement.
{"formula": "BaS", "space_group": "Fm-3m", "property": "point defect", "of": {"defect": "interstitial S"}, "method": {"name": "DD-RSH-CAM supercell at one k-point, with the atoms held where r²SCAN+rVV10 left them after a search in PBEsol, and corrected for its size", "program": "VASP 6.6.1, with our DFT code for the band gap and the permittivities, and pydefect 0.10.1 for the correction"}, "notes": ["Charges from +2 to −2 were calculated, in a supercell of 54 atoms whose images lie 13.6 Å apart. There, at one mean-value k-point, away from Γ, VASP relaxed 13 defect structures with PBEsol, and then, with r²SCAN+rVV10, the best at each charge that the defect held. A relaxation stops, often at its first step in the second functional, once it is predicted to gain under 4 meV more in the first or 8 meV in the second, and that gain is counted. One that runs out of steps may have up to 50 meV left. The size correction (after Kumagai and Oba) uses a static permittivity of 12.7.", "Only the nearest neighbours are listed, so longer bonds may be left out.", "The remaining notes are on the crystal's structure and ground state.", "The gap in r²SCAN+rVV10 is typically 20 to 30% too narrow, by our tests."], "caution": "Some of these results are doubtful; see the notes after them.", "values": {"host_band_gap_eV": 3.89, "stable_charges": [2, 0, -2], "transition_levels": [{"charges": "+2/0", "above_valence_band_eV": 0.98, "below_conduction_band_eV": 2.91}, {"charges": "0/-2", "above_valence_band_eV": 3.4, "below_conduction_band_eV": 0.49}]}, "structure": {"cell": {"a": 6.392}, "sites": [["Ba", "4a", 0, 0, 0], ["S", "4b", 0.5, 0.5, 0.5]], "relaxed_in": "r²SCAN+rVV10", "starting_structure": "a measured one from the Crystallography Open Database"}, "ground_state": {"method": "r²SCAN+rVV10", "program": "our DFT code", "energy_above_hull_meV_per_atom": 0, "magnetic_order": "none"}, "notes_on_the_results": {"notes": ["VASP then ran DD-RSH-CAM on six of the defect's structures and on the perfect cell, with the atoms held. Those are the states that were stable in r²SCAN or might become so, and the hybrid hasn't tested any other charge. The valence-band top is the perfect cell's highest level, moved by r²SCAN's step from its k-point to the true top, and the gap of 3.9 eV is DD-RSH-CAM's by our DFT code. DD-RSH-CAM's share of exact exchange falls from 100% at short range to 23% at long range, which is the inverse of the crystal's electronic permittivity, and is half way between at 0.4 Å.", "As the Fermi level rises through the gap, the defect's charge goes from +2 to 0, then −2. (+2/0) lies 0.98 eV above the valence-band top and 2.91 eV below the conduction-band bottom. It takes more than one electron at once (negative U), and there the charge +1 lies 0.19 eV higher. (0/−2) lies 3.40 eV above the valence-band top and 0.49 eV below the conduction-band bottom. It takes more than one electron at once (negative U), and there the charge −1 lies 0.38 eV higher.", "Counting from the valence-band top, the study from r²SCAN+rVV10's energies, in HSE06's gap of 3.1 eV, has (+2/0) at 0.51 eV; (0/−2) at 2.79 eV. That puts (+2/0) 2.61 eV and (0/−2) 0.33 eV below HSE06's conduction-band bottom.", "At a charge of −2, it has 4 Ba at 2.82 Å and 4 S at 3.15 to 3.19 Å. At a charge of 0, it has 1 S at 2.10 Å. At a charge of +2, it has 2 S at 2.12 Å.", "At a charge of +2, DD-RSH-CAM leaves a force of 0.8 eV/Å, net of any in the perfect cell, on an atom, so that state might gain up to some tenths of an eV by relaxing."], "on_the_method": {"known_error": "This sort of defect wasn't checked systematically, but donors' levels deeper than 0.1 eV were 0.4 eV from measured ones on average, and anion vacancies' 0.2 eV."}}, "run_times": {"this_property": ["Our DFT code, r²SCAN DFPT permittivity and Born charges with their ground state (2 atoms, 6×6×6 k-mesh, further k-points of its own for the field's response): 8 s on 4 vCPUs (AMD EPYC).", "Our DFT code, RPA@r²SCAN dielectric matrix at one q-point with its ground state (2 atoms, 2×2×2 k-mesh, 586 empty bands, 150 eV screening cutoff): 8 s on 4 vCPUs (Intel Xeon).", "Our DFT code, DD-RSH-CAM single point (2 atoms, 5×5×5 k-mesh): 6 s on 16 vCPUs (Intel Xeon).", "Our DFT code, DD-RSH-CAM's screened stand-in single point with band energies (2 atoms, 5×5×5 k-mesh, bands at 2 k-points): 10 s on 16 vCPUs (Intel Xeon).", "Our DFT code, r²SCAN single point, 2 runs (2 atoms): 4 s (5×5×5 k-mesh) and 4 s (8×8×8 k-mesh) on 4 vCPUs (AMD EPYC).", "Our DFT code, r²SCAN single point with band energies, 3 runs (2 atoms, 5×5×5 k-mesh): from 3 s (bands at 6 k-points) to 5 s (bands at 47 k-points) on 4 vCPUs (AMD EPYC), summing to 12 s.", "Our DFT code, HSE06 single point with band energies (2 atoms, 5×5×5 k-mesh, bands at 2 k-points): 10 s on 16 vCPUs (Intel Xeon).", "Our DFT code, r²SCAN single point with band energies (2 atoms, 7×7×7 k-mesh, bands at 4 k-points): 4 s on 4 vCPUs (Intel Xeon).", "Our DFT code, r²SCAN DFPT Γ-point phonons, permittivity and Born charges with their ground state (2 atoms, 6×6×6 k-mesh, further k-points of its own for the field's response): 11 s on 4 vCPUs (Intel Xeon).", "pydefect, finite-size charge corrections, 25 runs: 1 to 3 s each on 4 vCPUs, summing to 50 s.", "Its runs, timed or not, include those on the perfect crystal, and the semilocal search for the defect's structures."]}}